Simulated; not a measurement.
{"formula": "Ca3Si2O7", "space_group": "P2_1/c", "property": "band gap", "method": {"name": "HSE06, without phonons or spin–orbit coupling, but for the values that name the coupling", "program": "dft"}, "values": {"band_gap_eV": 6.17, "gap_type": "direct", "valence_top_at": "Γ", "conduction_bottom_at": "Γ", "least_direct_gap_eV": 6.17, "band_gap_with_spin_orbit_eV": 6.17}, "structure": {"cell": {"a": 7.859, "b": 8.89, "c": 10.56, "beta": 119.5}, "sites": [["Ca", "4e", 0.2094, 0.0751, 0.1684], ["Ca", "4e", 0.285, 0.0929, 0.8411], ["Ca", "4e", 0.2896, 0.5587, 0.0089], ["Si", "4e", 0.0161, 0.2156, 0.4102], ["Si", "4e", 0.4324, 0.734, 0.296], ["O", "4e", 0.0266, 0.1036, 0.9015], ["O", "4e", 0.0671, 0.163, 0.5729], ["O", "4e", 0.1568, 0.1415, 0.3569], ["O", "4e", 0.21, 0.6542, 0.2029], ["O", "4e", 0.4213, 0.6021, 0.857], ["O", "4e", 0.451, 0.1021, 0.089], ["O", "4e", 0.4924, 0.2391, 0.3217]], "relaxed_in": "r²SCAN", "starting_structure": "a measured one from the Crystallography Open Database"}, "ground_state": {"method": "r²SCAN", "program": "dft", "energy_above_hull_meV_per_atom": 5, "band_gap_eV": 5.09, "magnetic_order": "none"}, "notes_on_the_results": {"notes": ["Spin–orbit coupling doesn't change the gap in r²SCAN on this structure, and so is taken not to change HSE06's."], "on_the_method": {"known_error": "In our tests on 19 crystals other than halides to which it gave over 6 eV, HSE06 missed the measured gap, mostly an edge of absorption, by 0.65 eV on average, and was usually too narrow."}}, "run_times": {"this_property": ["HSE06 single point (48 atoms, 12 k-points): 2.7 min on 16 vCPUs (AMD EPYC).", "r²SCAN+SOC single point with band energies (48 atoms, 16 k-points, with a search for the band edges): 31 min on 16 vCPUs (AMD EPYC).", "Together these used 9.0 vCPU-hours.", "Of these, the runs added for a study of the band edges with spin–orbit coupling used 8.2 vCPU-hours."]}}